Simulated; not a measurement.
{"formula": "LaGaO3", "space_group": "Pnma", "property": "the elastic constants, and the bulk, shear and Young's moduli", "method": {"name": "small strains, starting from the crystal as relaxed in vdW-DF-cx", "program": "VASP 6.6.1", "run_in": "vdW-DF-cx", "as_run": ["VASP strained the relaxed crystal, in vdW-DF-cx."], "in_general": "The cell is strained slightly along each independent direction, its atoms are relaxed, and the elastic constants are read from the stresses, in the ground state's own method and magnetic order. The moduli are Hill's means for a dense polycrystal at 0 K. They say how a perfect crystal gives at first, and nothing of when it yields or breaks. Our DFT code, VASP or ABINIT gives the forces and stresses, and our own scripts fit the constants to them. Outside our DFT code they also relax the atoms, and they correct VASP's stress for its cutoff."}, "notes": ["VASP strained the relaxed crystal, in vdW-DF-cx."], "structure": {"cell": {"a": 5.505, "b": 7.786, "c": 5.518}, "sites": [["La", "4c", 0.0265, 0.25, 0.4938], ["Ga", "4a", 0, 0, 0], ["O", "4c", -0.0109, 0.25, 0.9271], ["O", "8d", 0.2204, 0.5392, 0.7211]], "relaxed_in": "vdW-DF-cx", "starting_structure": "a measured one from the Crystallography Open Database"}, "values": {"bulk_modulus_in_GPa": 171, "shear_modulus_in_GPa": 82, "Young's_modulus_in_GPa": 212}, "notes_on_the_results": {"notes": ["Elastic constants in GPa (atoms relaxed under strains of about 1%, x along a and y in the plane of a and b): C₁₁ = 261, C₁₂ = 104, C₁₃ = 114, C₂₂ = 260, C₂₃ = 144, C₃₃ = 307, C₄₄ = 94.6, C₅₅ = 70.6, C₆₆ = 93.9.", "A polycrystal, by Hill's mean: bulk modulus 171 GPa, shear modulus 82.0 GPa, Young's modulus 212 GPa, Poisson's ratio 0.29."]}, "run_times": {"this_calculation": ["The learned potential PET-OMat, finite-difference Hessian to precondition DFT's relaxation, 7 runs (20 atoms): 10 to 11 s each on 4 vCPUs (AMD EPYC), summing to 76 s.", "VASP, vdW-DF-cx relaxation in a fixed cell for the elastic constants, 7 runs (20 atoms, 72 k-points): from 4.5 min (2 steps) to 12 min (5 steps) on 32 vCPUs, summing to 55 min.", "Together these used 30 vCPU-hours."]}}